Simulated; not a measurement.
{"formula": "Rb3Y3NpS8", "space_group": "R-3m", "property": "magnetic ground state among collinear orders", "method": {"name": "r²SCAN+rVV10", "program": "dft", "known_error": "On compounds of Ce, Yb and the actinides in our tests, it told rightly whether a magnet has a net moment or is an antiferromagnet in 29 of 41, and gave moments to 30 of 43 that have no magnetic order."}, "notes": ["The moments are spins alone, and a site's is that within a sphere whose radius is about 0.4 of its atom's shortest bond.", "A partly filled 5f shell has several states in r²SCAN, and a calculation can end in one that is up to 0.1 eV per atom above the lowest, with another gap and another ranking of the magnetic orders.", "The moments on neptunium are the spins alone, without the orbital moment, which opposes the spin and is usually as large or larger. The real moments on neptunium, and their order, may be quite different, or they may vanish.", "r²SCAN puts the filled 5f levels of neptunium too high and the empty ones too low, so the real gap may be much wider than r²SCAN's.", "The nearest spins form triangles, whose three spins can't all be opposed. So a non-collinear order, which this search leaves out, may be lower."], "caution": "Some of these results are doubtful; see the notes after them.", "structure": {"cell": {"a": 8.034, "c": 23.134}, "sites": [["Rb", "9d", 0.5, 0, 0.5], ["Y", "9e", 0.5, 0, 0], ["Np", "3a", 0, 0, 0], ["S", "6c", 0, 0, 0.2694], ["S", "18h", 0.1642, 0.8358, 0.0631]], "relaxed_in": "r²SCAN+rVV10", "starting_structure": "a calculated one from the Alexandria database"}, "values": {"magnetic_order": "antiferromagnetic", "kind_of_order_is_decided_in_this_method": true, "net_moment_μB_per_formula_unit": 0.0, "site_moments_μB": {"Np": [2.94, -2.94]}, "list_of_orders": [{"order": "the ground state's order (spins opposed in 2/3 of the Np–Np pairs at 8.03 Å and 1/3 at 9.00 Å)", "energy_meV_per_magnetic_atom": -0.8}, {"order": "spins opposed in 2/3 of the Np–Np pairs at 8.03 Å and 2/3 at 9.00 Å", "energy_meV_per_magnetic_atom": -0.7}, {"order": "spins opposed in none of the Np–Np pairs at 8.03 Å and all at 9.00 Å", "energy_meV_per_magnetic_atom": 0.0}, {"order": "parallel spins", "energy_meV_per_magnetic_atom": 0}]}, "ground_state": {"method": "r²SCAN+rVV10", "program": "dft", "energy_above_hull_meV_per_atom": null}, "notes_on_the_results": {"notes": ["By their coarse meshes of k-points, the list's energies can be several meV off.", "Spins are opposed in 2/3 of the Np–Np pairs at 8.03 Å and in 1/3 at 9.00 Å. The spins form alternating (101) layers, 6.7 Å apart. With its spins parallel, the net moment is 3.00 μB per formula unit, which counts the spin outside the spheres too. The spins lie 8.0 Å or more apart and hardly couple, so they would be paramagnetic at all but the lowest temperatures.", "This is the lowest state found from five collinear starts. The list's distances and energies, per Np, are from rougher runs with fewer k-points, on the structure relaxed from parallel spins. With the full k-points, and relaxed only where that promised a gain, this state lies 0.7 meV per Np below parallel spins. Relaxing this order promised next to no gain, so its structure is the one to which the parallel start relaxed. The list leaves out the state without moments, which lies at +2216.", "The gap can differ in other magnetic orders that lie close in energy.", "The f electrons can settle in several states here, and a plain start needn't reach the lowest. So after a first relaxation and search of the magnetic orders, the DFT code searched for it, on coarse settings and with no symmetry imposed. The r²SCAN+rVV10 structure and order were then found again, starting from that search's orbitals, which have less symmetry than the structure that is given, as the final ones may. A lower state may still exist, as in a larger cell. The starts and orders that this record tells of are the second search's. Each search of the orbitals was also tried with a negligible U, of 10⁻⁶ eV, which can change where it ends. The crystal isn't compared with competing phases, since their orbitals weren't searched in that way. The ground state wasn't run with spin–orbit coupling."]}}